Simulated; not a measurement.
{"formula": "CsF", "space_group": "Fm-3m", "property": "the elastic constants, and the bulk, shear and Young's moduli", "method": {"name": "small strains, starting from the crystal as relaxed in PBE+D3", "program": "our DFT code", "run_in": "PBE+D3", "as_run": ["Our DFT code strained the relaxed crystal, in PBE+D3."], "in_general": "The cell is strained slightly along each independent direction, its atoms are relaxed, and the elastic constants are read from the stresses, in the ground state's own method and magnetic order. The moduli are Hill's means for a dense polycrystal at 0 K. They say how a perfect crystal gives at first, and nothing of when it yields or breaks. Our DFT code, VASP or ABINIT gives the forces and stresses, and our own scripts fit the constants to them. Outside our DFT code they also relax the atoms, and they correct VASP's stress for its cutoff."}, "notes": ["Our DFT code strained the relaxed crystal, in PBE+D3."], "values": {"bulk_modulus_in_GPa": 23, "shear_modulus_in_GPa": 10, "Young's_modulus_in_GPa": 26}, "structure": {"cell": {"a": 6.049}, "sites": [["Cs", "4a", 0, 0, 0], ["F", "4b", 0.5, 0.5, 0.5]], "relaxed_in": "PBE+D3", "starting_structure": "a measured one from the Crystallography Open Database"}, "notes_on_the_results": {"notes": ["Elastic constants in GPa (atoms relaxed under strains of about 1%): C₁₁ = 44.1, C₁₂ = 12.5, C₄₄ = 7.5.", "A polycrystal, by Hill's mean: bulk modulus 23.0 GPa, shear modulus 10.1 GPa, Young's modulus 26.5 GPa, Poisson's ratio 0.31."]}, "run_times": {"this_calculation": ["Our DFT code, PBE+D3 relaxation in a fixed cell for the elastic constants, 2 runs (2 atoms, 7×7×7 k-mesh, 1 step): 1 s each on 4 vCPUs (AMD EPYC)."]}}